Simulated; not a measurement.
{"formula": "CoPd2Cu", "space_group": "R-3m", "property": "electric field gradients and quadrupole couplings", "method": {"name": "r²SCAN", "program": "our DFT code", "known_error": "In our tests on 74 crystals, none a known magnet or with a U, 83 quadrupole couplings lay typically 10% from the measured ones, but small ones can be far off, and in four salts with nearly degenerate d orbitals Fe's Mössbauer splittings were mostly 1.6 to 3 times too large."}, "notes": ["The gradients are for atoms at rest. Vzz is the tensor's principal value of largest size. A coupling is the size of eQVzz/h, for the isotope's tabulated quadrupole moment Q (Stone, IAEA, INDC(NDS)-0833, 2021).", "The gradient at Pd is what is left of large parts that cancel. In our repeats of gradients over 0.3 × 10²¹ V/m² that passed our other checks, our DFT code's and VASP's sizes differed by over a quarter at 3 of 36 sites of Pd and 12 of 55 of Pt.", "The gradients are those of the magnetic state, whose order, uneven filling of the orbitals or slight distortion can give a site a gradient or an asymmetry that the structure's symmetry forbids. Where it makes a site's atoms differ, the largest is given. An NQR line leaves out the hyperfine field of that order, which would split it.", "The remaining notes are on the crystal's structure and ground state.", "r²SCAN puts the magnetic metals Cr, Fe and Co too low in energy beside many of their compounds, so one that has been made can seem unstable, most of all where that element is among its competing phases.", "r²SCAN can give a metal moments that are too large, or that the real one lacks, and can choose the wrong order."], "caution": "Some of these results are doubtful; see the notes after them.", "structure": {"cell": {"a": 2.689, "c": 25.488}, "sites": [["Co", "3a", 0, 0, 0], ["Pd", "6c", 0, 0, 0.2506], ["Cu", "3b", 0, 0, 0.5]], "relaxed_in": "r²SCAN", "starting_structure": "a calculated one from the Alexandria database"}, "values": {"sites": {"Co": {"Vzz_1e21_V_per_m2": 1.27, "asymmetry": 0.0, "isotope": "59Co", "quadrupole_coupling_size_MHz": 12.9, "highest_NQR_line_MHz": 2.76}, "Pd": {"Vzz_1e21_V_per_m2": 5.19, "asymmetry": 0.0, "isotope": "105Pd", "quadrupole_coupling_size_MHz": 82.8, "highest_NQR_line_MHz": 24.8}, "Cu": {"Vzz_1e21_V_per_m2": -1.38, "asymmetry": 0.0, "Vzz_axis": "along c", "isotope": "63Cu", "quadrupole_coupling_size_MHz": 7.34, "highest_NQR_line_MHz": 3.67}}}, "ground_state": {"method": "r²SCAN", "program": "our DFT code", "energy_above_hull_meV_per_atom": 90, "magnetic_order": "ferromagnetic"}, "notes_on_the_results": {"notes": ["By Löwdin's projections, Cu's d orbitals hold 9.79 electrons, and dxy + dx²−y² − (dxz + dyz)/2 − dz² is +0.01, with z along the axis of Vzz. These counts move charge from anions to cations, so they compare only between sites with like neighbours, and to about 0.03 electron. A positive imbalance makes Vzz more positive, but uneven p orbitals, which aren't counted, often outweigh it.", "At Co and Pd, a coarser mesh of k-points may change the gradient by up to a quarter, or by 0.04 × 10²¹ V/m² where it is small.", "The remaining notes are on the crystal's structure and ground state.", "Another structure of this formula, one built by analogy with a form of MnPd₂Cu, in space group Fm-3m, lies 73 meV per atom below the crystal."]}, "run_times": {"this_property": ["Our DFT code, r²SCAN single point with electric field gradients, 2 runs (4 atoms, spin-polarised): 93 s (8,192 k-points) and 2.3 min (21,296 k-points) on 16 vCPUs (Intel Xeon).", "Our DFT code, r²SCAN single point (4 atoms, 5,400 k-points, spin-polarised): 48 s on 16 vCPUs (Intel Xeon).", "Together these used 75 vCPU-minutes."]}}